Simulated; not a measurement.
{"formula": "BaFe2IrO6(O2)", "space_group": "P-1", "property": "surface energy and work function", "of": {"face": "(0 0 1)", "termination": "half a plane of Ba, with O at 0.44 Å beneath it as cut"}, "method": {"name": "r²SCAN on a slab", "program": "dft", "known_error": "In our r²SCAN tests on four faces of Fe and Ni, work functions were 0.25 to 1.0 eV too low, and Fe's mean surface energy matched measurement; other magnets' are untested."}, "notes": ["The slab was started in the crystal's magnetic order, and no other was tried at the face.", "The surface stress is rough: in our test on one face of a metal, it went from 0.8 to 1.9 N/m with the mesh and the thickness.", "The moments are sizes, for each element's outermost atoms, however deep those lie. Each is within a sphere whose radius is about 0.4 of its atom's shortest bond, so a change in that bond at the face changes the value by that alone.", "The cut leaves half of one plane on each side, and a face that ends in a whole plane can have very different values.", "The cut breaks 19.8 Ba–O (2.61 to 2.93 Å) and 5.0 O–O (1.44 Å) bonds per nm², for the two new faces together.", "The slab's atoms weren't shaken in DFT, so any distortion that orders the orbitals at the face may have been missed. In our tests with a U on six faces whose ions have a choice of orbitals, shaking lowered two surface energies, by 12 and 23%.", "The slab is bare and stoichiometric. A learned potential (PET-OMat) chose its cut and starting positions, from which r²SCAN relaxed it, with its middle held. A reconstruction may have been missed, and no other thickness was tried.", "The values leave out spin–orbit coupling.", "The remaining notes are on the crystal's structure and ground state.", "Without a U, r²SCAN can turn an insulating oxide or halide with moments into a metal.", "The magnetic orders were compared without spin–orbit coupling, which is strong on Ir, and can change which is lowest.", "r²SCAN can give a metal moments that are too large, or that the real one lacks, and can choose the wrong order."], "caution": "Some of these results are doubtful; see the notes after them.", "values": {"surface_energy_J_per_m2": 0.39, "work_function_eV": 3.42, "tensile_surface_stress_averaged_over_directions_N_per_m": 1.0, "outer_atoms_move_out_from_slab_middle_A": {"Ba": -0.24}, "moment_within_spheres_of_topmost_atoms_μB": {"Fe": 2.71, "Ir": 0.69}, "their_moment_within_spheres_in_the_crystal_μB": {"Fe": 3.16, "Ir": 0.57}}, "structure": {"cell": {"a": 4.47, "b": 4.52, "c": 7.598, "alpha": 94.61, "beta": 90.35, "gamma": 91.75}, "sites": [["Ba", "1a", 0, 0, 0], ["Fe", "2i", 0.497, 0.483, 0.3152], ["Ir", "1b", 0, 0, 0.5], ["O", "2i", 0.209, 0.2316, 0.7007], ["O", "2i", 0.2104, 0.1857, 0.3114], ["O", "2i", 0.2944, 0.7042, 0.5004], ["O", "2i", 0.4858, 0.3826, 0.0583]], "relaxed_in": "r²SCAN", "starting_structure": "a calculated one from the Alexandria database", "slab": {"atoms": 96, "thickness_A": 15.1, "surface_cell": {"a": 9.04, "b": 9.89, "gamma": 115.4}}}, "ground_state": {"method": "r²SCAN", "program": "dft", "energy_above_hull_meV_per_atom": 151, "magnetic_order": "ferrimagnetic", "kind_of_order_is_decided_in_this_method": false}, "notes_on_the_results": {"notes": ["Relaxing moves O atoms by up to 1.0 Å, so the values are of a face that has rearranged, and may no longer end as it was cut.", "The atoms of so soft a crystal can stay where the learned potential left them, with forces under the limit, so the outer atoms' moves are unsure.", "In r²SCAN+U (U = 2.5 eV on Fe) the crystal is a metal. Here it's relaxed and cut without the U, which our slabs keep only for closed shells, or for magnets with a clear gap. The slab's d or f electrons may still have settled in other orbitals than the crystal's, which isn't checked directly.", "Another cut of this face gives 0.78 J/m², as the mean of its two sides.", "The remaining notes are on the crystal's structure and ground state.", "The crystal's relaxation began in space group C2/m with 12 atoms in the primitive cell, and didn't keep that symmetry.", "The magnetic order is undecided, since the lowest states are too close to rank with confidence."]}, "run_times": {"this_property": ["The learned potential PET-OMat, first guess at the structure, which DFT may not use (24 atoms): 16 s on 4 vCPUs (Intel Xeon).", "The learned potential PET-OMat, screening and relaxations of candidate slabs, 4 runs: from 2.5 min (at most 96 atoms, 1 face) to 14 min (at most 96 atoms, 12 faces) on 16 vCPUs, summing to 24 min.", "r²SCAN relaxation in a fixed cell, 4 runs (spin-polarised, cell with vacuum): from 3.1 min (48 atoms, 40 k-points, 6 steps) to 5.1 min (96 atoms, 15 k-points, 8 steps) on 16 vCPUs (AMD EPYC), summing to 15 min.", "r²SCAN single point, 8 runs (spin-polarised): from 1.7 min (24 atoms, 756 k-points) to 7.5 min (96 atoms, 36 k-points, cell with vacuum) on 16 vCPUs, summing to 29 min.", "Together these used 18 vCPU-hours.", "These runs were for 4 cuts of its faces together."]}}